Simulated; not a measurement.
{"formula": "Ba6Se5", "space_group": "C2/m", "property": "Bader charges", "method": {"name": "r²SCAN+rVV10, with Bader's analysis of the density", "program": "our DFT code", "known_error": "In our tests on over 100 crystals, our DFT code's and VASP's mean charges of an element differed by 0.01 e in the median, and by about 0.3 e at most, in perchlorates, where our DFT code's match a calculation with all the electrons."}, "notes": ["A Bader charge is not an oxidation state: in a salt it's usually smaller, and in an alloy it also counts how the atoms share the space.", "Our own script averages the atoms' charges, and gives any maximum of the density on a bond between two like atoms of a non-metal or metalloid to those atoms.", "Electrons between the atoms, as in an electride, count as an atom's unless the density has a maximum there."], "caution": "The crystal's structure or ground state is in some doubt; see the notes after the results.", "values": {"mean_charges_e": {"Ba": 1.32, "Se": -1.49}, "mean_basin_volumes_Å3": {"Ba": 32.4, "Se": 43.6}, "electrons_outside_the_atoms_per_formula_unit": 0.43}, "structure": {"cell": {"a": 8.062, "b": 13.956, "c": 8.06, "beta": 109.45}, "sites": [["Ba", "4i", 0.2443, 0, 0.7546], ["Ba", "8j", 0.245, 0.1703, 0.2463], ["Se", "2a", 0, 0, 0], ["Se", "4g", 0, 0.3341, 0], ["Se", "4h", 0, 0.1668, 0.5]], "relaxed_in": "r²SCAN+rVV10", "starting_structure": "a calculated one from the Alexandria database"}, "ground_state": {"method": "r²SCAN+rVV10", "program": "our DFT code", "energy_above_hull_meV_per_atom": 34, "magnetic_order": "ferromagnetic", "kind_of_order_is_decided_in_this_method": false}, "notes_on_the_results": {"notes": ["The density has maxima away from the nuclei, whose 0.43 electrons per formula unit belong to no atom.", "The basins leave out 4% of the cell, where the density is under 0.001 electrons per bohr³ or belongs to no atom.", "The remaining notes are on the crystal's structure and ground state.", "The magnetic order is undecided, since no order with opposed spins was tried. DFT often gives a metal weak moments that the real one lacks, so this one's may not be real."]}, "run_times": {"this_property": ["Our DFT code, r²SCAN+rVV10 single point with Bader charges (11 atoms, 6×6×6 k-mesh, spin-polarised): 1.7 min on 16 vCPUs (AMD EPYC)."]}}